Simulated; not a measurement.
{"formula": "C12H8CdN8", "space_group": "C2/c", "property": "spin–orbit splittings at the band edges", "method": {"name": "r²SCAN with spin–orbit coupling", "program": "dft", "known_error": "In our tests on 11 semiconductors with no atom heavier than tellurium, r²SCAN's split-off energies were typically 5% under the measured ones (in Carrier and Wei, arXiv:cond-mat/0403409), while its gaps are usually too narrow, and its spin splittings have had only one test against measurement (Sakano et al., arXiv:1205.3005)."}, "notes": ["The bands, and so the gap, were made self-consistent with spin–orbit coupling, with no atom moved.", "The crystal has an inversion, which with time reversal keeps every level twofold, so no band's spins are split.", "Coordinates of k are in the reciprocal axes of the conventional cell.", "The remaining notes are on the crystal's structure and ground state.", "r²SCAN makes azides too stable beside N₂. So an azide can seem stable though the real one would release energy by giving off N₂.", "The gap in r²SCAN+rVV10 is typically 20 to 30% too narrow, by our tests."], "caution": "The crystal's structure or ground state is in some doubt; see the notes after the results.", "structure": {"cell": {"a": 20.276, "b": 9.549, "c": 6.566, "beta": 108.26}, "sites": [["Cd", "4e", 0, 0.0979, 0.25], ["C", "8f", 0.0352, 0.3191, 0.7892], ["C", "8f", 0.0373, 0.4236, 0.2954], ["C", "8f", 0.0733, 0.5528, 0.3357], ["C", "8f", 0.1389, 0.2987, 0.428], ["C", "8f", 0.146, 0.5484, 0.4238], ["C", "8f", 0.1788, 0.4208, 0.4714], ["N", "8f", 0.0736, 0.0052, 0.068], ["N", "8f", 0.0704, 0.2996, 0.3403], ["N", "8f", 0.1289, 0.9489, 0.571], ["N", "8f", 0.1819, 0.0951, 0.0704], ["H", "8f", 0.064, 0.2217, 0.8172], ["H", "8f", 0.1631, 0.1966, 0.467], ["H", "8f", 0.1753, 0.3545, -0.044], ["H", "8f", 0.2345, 0.415, 0.5449]], "relaxed_in": "r²SCAN+rVV10", "starting_structure": "a measured one from the Crystallography Open Database"}, "values": {"r²SCAN_gap_without_the_coupling_eV": 2.49, "r²SCAN_gap_with_the_coupling_eV": 2.49, "valence_top_at": "zone-boundary point k = (1, 0, 0)", "conduction_bottom_at": "near k = (0, 0.5, 0)", "valence_spin_splitting_meV": 0, "valence_spin_splitting_coefficient_α_eV_Å": 0, "conduction_spin_splitting_meV": 0, "conduction_spin_splitting_coefficient_α_eV_Å": 0}, "ground_state": {"method": "r²SCAN+rVV10", "program": "dft", "energy_above_hull_meV_per_atom": 262, "magnetic_order": "none"}, "notes_on_the_results": {"notes": ["Without the coupling, neither edge is a threefold level that lies clear of the other bands, so no split-off energy is given.", "The remaining notes are on the crystal's structure and ground state.", "The crystal's relaxation moved far from the starting structure.", "Its volume ends 8% smaller and its cell's b ends 7% shorter than in the measured structure from which it began. The calculation leaves out thermal and zero-point expansion."]}, "run_times": {"this_property": ["r²SCAN single point, 2 runs (58 atoms): 12 s (16 k-points) and 15 s (64 k-points) on 16 vCPUs (AMD EPYC).", "r²SCAN single point with band energies, 3 runs (58 atoms, 16 k-points): from 12 s (bands at 15 k-points) to 21 s (bands at 62 k-points) on 16 vCPUs (AMD EPYC), summing to 48 s.", "r²SCAN+SOC single point with band energies (58 atoms, 16 k-points, with a search for the band edges over many further k-points): 42 s on 16 vCPUs (AMD EPYC).", "Together these used 31 vCPU-minutes."]}}